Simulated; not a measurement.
{"formula": "SrFeRhSi2", "space_group": "I-4m2", "property": "magnetocrystalline anisotropy and orbital moments", "method": {"name": "r²SCAN with spin–orbit coupling, in the projected form, by second variation, summed by tetrahedra", "program": "dft", "known_error": "On 20 ferromagnetic metals in our tests, given their measured structures and orders, it had the measured easy direction for 16 and the anisotropy constant within a factor of two for 10, but another order can reverse its sign. r²SCAN has no unique form for spins that can tilt. On 60 random magnets with small cells, in the DFT code but with smearing, older PAW data and coarser k-meshes, the spin–orbit part in its multicollinear form, which we trust less, differed from the projected form's by a median of 21%, and had the other sign for 6. In the projected form, second variation came within 10% of self-consistent runs for 56 of the 58 of those that had both."}, "notes": ["In the calculated order, spins are opposed in half of the Fe–Fe pairs at 4.10 Å and in all at 5.80 Å. The real crystal's pattern can be another.", "The anisotropy is for 0 K, and includes the dipolar energy. We haven't tested the orbital moments against measurements.", "The remaining notes are on the crystal's structure and ground state.", "r²SCAN puts the magnetic metals Cr, Fe and Co too low in energy beside many of their compounds, so one that has been made can seem unstable, most of all where that element is among its competing phases.", "r²SCAN can give a metal moments that are too large, or that the real one lacks, and can choose the wrong order."], "caution": "The crystal's structure or ground state is in some doubt; see the notes after the results.", "structure": {"cell": {"a": 4.099, "c": 10.509}, "sites": [["Sr", "2a", 0, 0, 0], ["Fe", "2c", 0, 0.5, 0.25], ["Rh", "2d", 0, 0.5, 0.75], ["Si", "4e", 0, 0, 0.362]], "relaxed_in": "r²SCAN", "starting_structure": "a calculated one, made by putting other elements into a structure from the Materials Project or the Crystallography Open Database and relaxing it with the learned potential PET-OMat"}, "values": {"anisotropy_constant_MJ_per_m3": 0.26, "anisotropy_energy_meV_per_magnetic_atom": 0.14, "easy_axis": "b", "hard_axis": "[0.29 0 1]", "direction_is_clear_of_the_k_point_error": true, "orbital_moments_μB": {"spins along b": {"Fe": 0.073, "Rh": 0.001}, "spins along [1 0 −0.04]": {"Fe": 0.062, "Rh": -0.002}}}, "ground_state": {"method": "r²SCAN", "program": "dft", "energy_above_hull_meV_per_atom": 70, "magnetic_order": "antiferromagnetic"}, "notes_on_the_results": {"notes": ["Spin–orbit coupling is added to the collinear state by second variation. In r²SCAN the spin moments within atomic spheres are Fe ±2.11; Si ±0.07 and 0.00 μB.", "The easiest direction is b. Spins along [1 0 −0.04] cost 0.141 meV per magnetic atom more, and along [0.29 0 1], the hardest, 0.350. The barrier between the first two is K = 0.255 MJ/m³, to within about 0.017 from the k-points and how they are summed. The order has less symmetry than the crystal, and this is for the domain whose spins are reversed by the shortest step along a and kept by that along b.", "In meV per magnetic atom, the energy along [1 0 −0.04] less that along b is made of +0.119 from spin–orbit coupling in second variation with smearing, +0.007 from removing the smearing and +0.014 from the dipolar fields between the atoms (without a sample's shape). Half the change in each element's spin–orbit energy is Sr −0.003, Fe +0.053, Rh +0.083, Si −0.011. That splits what two elements cause together equally between them, and would add up to the first part if second order were exact.", "Orbital moments are means over a site's atoms, projected on orthogonalised (Löwdin) atomic orbitals, in second variation, and positive where parallel to the atom's spin.", "The dipolar part is summed over the spin density of the run without spin–orbit coupling. It leaves out each atom's field on itself, taking an atom to be all the points that lie nearest to it. With touching spheres as the atoms, it would be +0.015 meV per magnetic atom, in place of +0.014.", "In its projected form, r²SCAN sees the spin density only along the direction that is being tested, so a tilt of the spins away from that direction has no exchange field.", "The finest k-mesh has 1,920 points. The directions' energies are summed on it by tetrahedra, which have no smearing but converge more slowly with the k-mesh. The density, the spin and orbital moments and the elements' shares have a Gaussian smearing of 0.1 eV. The PAW data and the cutoff, of 561 eV, are the defaults of the DFT code.", "The remaining notes are on the crystal's structure and ground state.", "In its magnetic order, a distortion strains the crystal by up to 0.6% and shifts atoms by up to 0.02 Å, which is averaged out in the structure that is given."]}, "run_times": {"this_property": ["r²SCAN single point (10 atoms, 240 k-points, spin-polarised): 65 s on 4 vCPUs (Intel Xeon).", "NumPy and SciPy, dipolar sum over the spin density: 8 s on 4 vCPUs (Intel Xeon).", "r²SCAN single point with force-theorem magnetic anisotropy, continued from the converged state (10 atoms, 240 k-points, 1,920-point k-mesh for the non-self-consistent bands, spin-polarised): 21 min on 4 vCPUs (Intel Xeon).", "Together these used 90 vCPU-minutes."]}}